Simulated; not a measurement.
{"formula": "Mg4CdS5", "space_group": "P3m1", "property": "Seebeck coefficient against doping and temperature", "of": {"carriers": "electrons"}, "method": {"name": "Boltzmann equation at a constant relaxation time, on HSE06's bands with spin–orbit coupling, as our own script fitted them to its levels and r²SCAN's", "program": "The DFT code and BoltzTraP2 26.3.1", "known_error": "In our only tests with gaps over 1 eV in r²SCAN, on three oxides and TiCoSb, whose gaps reach 2.2 eV, it fell short of all 14 measured coefficients, typically by a third. Our checks add no k-points between the lines that a note describes, so a value can occasionally be off by several times what they show, above all where many bands cross near an edge, as in a supercell."}, "notes": ["Each mass is that of one parabolic band with as many electrons and the same conductivity or Seebeck coefficient.", "While one sign of carrier conducts, the coefficient depends on how the relaxation time changes with energy, and not on its length. The second set of values has scattering in proportion to the density of states, which in doped crystals missed measurements by more, nearly always falling short, and sometimes had the wrong sign.", "The highest power factor is sought among the dopings of 10¹⁷ to 10²¹ per cm³ that give the coefficient the carriers' own sign, and leave the Fermi level within 0.5 eV of the gap.", "Doping only moves the Fermi level in the static crystal's bands, which is crude at 10²¹ per cm³. Phonon drag and polarons are left out, and whether the crystal can be so doped or so heated isn't calculated.", "The remaining notes are on the crystal's structure and ground state.", "The gap in r²SCAN is typically 20 to 30% too narrow, by our tests."], "caution": "Some of these results are doubtful; see the notes after them.", "structure": {"cell": {"a": 4.055, "c": 32.621}, "sites": [["Mg", "1a", 0, 0, 0], ["Mg", "1a", 0, 0, 0.1967], ["Mg", "1a", 0, 0, 0.3936], ["Mg", "1a", 0, 0, 0.5905], ["Mg", "1a", 0, 0, 0.7954], ["Mg", "1b", "1/3", "2/3", 0.0983], ["Mg", "1b", "1/3", "2/3", 0.2952], ["Mg", "1b", "1/3", "2/3", 0.4921], ["Cd", "1b", "1/3", "2/3", 0.6916], ["Cd", "1b", "1/3", "2/3", 0.8963], ["S", "1a", 0, 0, 0.1215], ["S", "1a", 0, 0, 0.3184], ["S", "1a", 0, 0, 0.5153], ["S", "1a", 0, 0, 0.72], ["S", "1a", 0, 0, 0.9246], ["S", "1b", "1/3", "2/3", 0.023], ["S", "1b", "1/3", "2/3", 0.2199], ["S", "1b", "1/3", "2/3", 0.4168], ["S", "1b", "1/3", "2/3", 0.6134], ["S", "1b", "1/3", "2/3", 0.8181]], "relaxed_in": "r²SCAN", "starting_structure": "a calculated one from the Alexandria database"}, "values": {"net_doping_per_cm3": [1e+18, 1e+19, 1e+20, 1e+21], "seebeck_coefficient_microvolt_per_K": {"300 K": [-352, -157, -24, null], "600 K": [-414, -217, -49, null], "900 K": [-451, -253, -74, null]}, "seebeck_coefficient_with_scattering_by_density_of_states_microvolt_per_K": {"300 K": [-341, -151, -18, null], "600 K": [-406, -209, -38, null], "900 K": [-439, -242, -54, null]}, "seebeck_coefficient_by_axis_microvolt_per_K": {"a": {"300 K": [-354, -159, -24, null], "600 K": [-416, -218, -49, null], "900 K": [-451, -254, -73, null]}, "c": {"300 K": [-269, -74, null, null], "600 K": [-327, null, null, null], "900 K": [null, null, null, null]}}, "conductivity_over_relaxation_time_1e18_per_ohm_m_s": {"300 K": [0.072, 0.71, 5.9, null], "600 K": [0.069, 0.68, 5.8, null], "900 K": [0.066, 0.65, 5.7, null]}, "conductivity_over_relaxation_time_by_axis_1e18_per_ohm_m_s": {"a": {"300 K": [0.11, 1.0, 8.9, null], "600 K": [0.1, 1.0, 8.7, null], "900 K": [0.098, 0.97, 8.5, null]}, "c": {"300 K": [0.005, 0.031, null, null], "600 K": [0.0025, null, null, null], "900 K": [null, null, null, null]}}, "fermi_level_above_the_conduction_band_bottom_eV": {"300 K": [-0.05, 0.03, 0.28, null], "600 K": [-0.14, 0.0, 0.28, null], "900 K": [-0.25, -0.05, 0.27, null]}, "conductivity_mass_in_electron_masses": {"300 K": [0.39, 0.4, 0.48, null], "600 K": [0.41, 0.42, 0.48, null], "900 K": [0.43, 0.43, 0.49, null]}, "seebeck_mass_in_electron_masses": {"300 K": [0.33, 0.3, 0.17, null], "600 K": [0.27, 0.26, 0.18, null], "900 K": [0.24, 0.23, 0.18, null]}, "highest_power_factor_over_relaxation_time_1e10_W_per_m_K2_s": {"300 K": 1.8, "600 K": 3.4, "900 K": 4.9}, "doping_at_that_power_factor_per_cm3": {"300 K": 9e+18, "600 K": 2e+19, "900 K": 3e+19}, "seebeck_coefficient_at_that_power_factor_microvolt_per_K": {"300 K": -167, "600 K": -169, "900 K": -172}, "gap_of_these_bands_eV": 3.2}, "ground_state": {"method": "r²SCAN", "program": "dft", "energy_above_hull_meV_per_atom": 21, "magnetic_order": "none"}, "notes_on_the_results": {"notes": ["The bands are r²SCAN's, corrected by a fit to HSE06's own levels at 34 k-points. Near the edges the fit misses a point that is left out of it by about 1 meV, on average.", "The bands have a gap of 3.20 eV, against a gap of 2.68 eV in r²SCAN with spin–orbit coupling.", "The sums count the calculated bands' states within 1.2 eV of the band edges, with BoltzTraP2's limit on the Fermi function's argument (fd._FD_XMAX) set to 60. For the second set, our script finds the mean squared velocity at each energy in bins of 0.005 meV, on up to eight randomly shifted k-meshes.", "BoltzTraP2 interpolated the bands from 247 k-points that symmetry leaves distinct, and misses further points near the edges by about 1 meV. The crystal's lattice planes lie up to 32.6 Å apart, so each k-point near a band edge was put on a line of 16 across the zone, at right angles to those planes. As a check, the sums were repeated with lines of half as many, and with a Fourier series that is smoother from one line to the next, each time with other random shifts. That changes the given tables of Seebeck coefficients and conductivities by 1% or less, with a coefficient's size taken as at least 86 μV/K and at most 500. The values along an axis are null wherever it conducts under 2% as well as the best, since the fit's errors of a few meV can exceed the bands' own dispersion along it.", "A Seebeck coefficient is also null where the Fermi level would lie over 0.5 eV beyond the gap, which wasn't calculated.", "The values without an axis are for grains of all orientations side by side. It can conduct under 5% as well along c as it does at best, so the coefficient there is of little use."]}, "run_times": {"this_property": ["r²SCAN+SOC single point with band energies, 4 runs (20 atoms, 36 k-points): from 16 s (bands at 4 k-points) to 49 s (bands at 34 k-points) on 16 vCPUs (AMD EPYC), summing to 2.2 min.", "Gaussian-process model of a hybrid's correction to the bands, 3 runs: 1 to 2 s each on 4 vCPUs (AMD EPYC), summing to 4 s.", "HSE06+SOC single point with band energies, 5 runs (20 atoms, 16 k-points, bands at 6 k-points, light settings): 3.1 to 3.5 min each on 32 vCPUs (AMD EPYC), summing to 17 min.", "r²SCAN+SOC single point with band energies, 3 runs (20 atoms, 36 k-points): from 1.7 min to 3.8 min (both of those: bands at 69 k-points) on 16 vCPUs (Intel Xeon), summing to 9.1 min.", "BoltzTraP2, band interpolation and Boltzmann transport, 3 runs (20 atoms, 44 bands): from 35 s (131 irreducible k-points) to 2.7 min (247 irreducible k-points) on 4 vCPUs (AMD EPYC), summing to 5.7 min.", "Together these used 12 vCPU-hours."]}}